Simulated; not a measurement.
{"property": "core-level binding energies and their shifts (XPS)", "surface": "amorphous SiO₂ with 4.1 Si–CH₃ per nm²", "species": "F2 (fluorine), after a reaction on the surface. It is split into F (bonded to the surface's Si) and CH3F (with CH3 from the slab, with no bond to the surface). Within the adsorbate 1 F–F bond opened. Within the slab 1 Si–C bond opened.", "structure_from": "r²SCAN+rVV10 in our DFT code relaxed it, after a search with a learned potential. That search was for the whole adsorbate and met this product on the way, so other products may lie lower, and the barrier to it wasn't calculated. In that functional it lies at -6.45 eV from the clean slab and the free adsorbate.", "series": ["Core levels of the products of the adsorption of fluorinating gases on amorphous SiO₂ with 4.1 Si–CH₃ per nm², changing the gas", "Core levels of the products of the adsorption of F2 on the metals, nitrides and oxides that meet in selective deposition, changing the surface", "Core levels of the products of the adsorption of F2 on amorphous SiO₂, changing how the surface is ended"], "slab": "The slab was cut from a glass that the learned potential PET-MAD-S 1.6 quenched from the melt, and that r²SCAN+rVV10 relaxed to zero stress. Its lower part is held, and the cut bonds there are capped with H or OH. That potential chose which silanols to condense, and annealed the top, and r²SCAN+rVV10 then chose among several forms. CH₃ took the place of every silanol's OH, and one Si bears two. Here its cell has 54 O, 29 Si, 24 H, 6 C and 2 F in all, on 1.45 nm², which makes 0.69 of the added species per nm². This is one patch of 1.5 nm² of one glass, whose sites differ from each other and from other patches'. It has strained small rings, and hollows about 5 Å deep. Its CH₃ are crowded, so taking one off can also release strain.", "definition": "A binding energy is the energy that takes one electron out of that atom's core shell, with the other electrons relaxed and the nuclei held, as in the main line of an X-ray photoelectron spectrum (XPS). It counts from the clean face's vacuum level, with the substrate's own lines held where they are on the clean face, as spectra are aligned in practice. A measured spectrum counts from the sample's Fermi level, and so lies several eV lower, so it's the distances between the lines here, the substrate's included, that compare with one. A shift is this line less the other, so that a positive one is a higher binding energy. Its initial-state part is the change in the depth of the shell's Kohn–Sham level without a hole, and its final-state part is the rest, which is negative where the hole is better screened. Satellites, multiplets and vibrations are left out.", "method": "Plane-wave PAW DFT in VASP 6.6.1, in r²SCAN, HSE06 and PBEsol, all on that one structure, with a cutoff of 450 eV, real-space projectors, Gaussian smearing of 0.05 eV, the Γ point, and the Coulomb kernel cut off across the vacuum. The PAW files are O, Si_GW, H, C and F. Each energy is the difference of two self-consistent total energies, with and without the hole (ΔSCF). The hole is spherical and has no spin, and the rest of the core is frozen. The runs have no spin. The electron leaves the slab. Our own classical correction turns the thin slab, with a hole in every cell, into a thick solid with one hole. It treats the hole as a charge in a layered dielectric (after Komsa and Pasquarello, Phys. Rev. Lett. 110, 095505, 2013), whose permittivity is the slab's own answer to a field in r²SCAN. With a hole the bands' fillings are held, with few or no empty bands, so VASP's warnings of too few bands and of their order are expected. The energy is minimised until a step gains under 3 meV, or for at most 16 steps (twice, if those still gain over 30), in PBEsol from the ground state's orbitals, and then in each other functional from the last one's. That aims at the state which grows out of the ground state, though where the hole pulls an empty level down, electrons can drift into it. Charges are Bader's, from critic2, and count the hole's own. They're only a rough guide to a shift, since a hole makes its atom's basin swell, and the border between two atoms of one element moves easily. So a species' gain of Bader electrons overstates what the hole draws from the slab, most of all where its atom is bonded to the surface. A bond here is a distance within about 0.4 Å of the sum of two covalent radii.", "scale": "The calculation gives only differences, so each functional is made to match one measured line of each element, which no shift depends on: F 1s at 694.31 eV in HF gas (as given by Beach, 1985); Si 2p3/2 at 107.1 eV in SiH4 gas (our estimate from the 107.3 eV that Ozaki et al., 2016 give for Si 2p, which we take for the doublet's centre); C 1s at 290.84 eV in CH4 gas (as given by Wang and Chong, 2025); O 1s at 539.9 eV in H2O gas (as given by Ozaki et al., 2016).", "known_errors": "Our lab check was on OH, water and small molecules on oxides, half of them on TiO₂. r²SCAN missed 14 measured shifts between two lines of one element in one sample by 0.30 eV on average, or 11% of their mean size (HSE06 by 0.31 eV and PBEsol by 0.29 eV), and by 1.1 at most, and had the right sign in 14 of the 14 of 0.2 eV or more. It missed 4 distances between lines of unlike elements by 0.34 eV on average, or 0.16% (HSE06 by 0.26 eV and PBEsol by 0.53 eV), and by 0.5 at most. That met our own marks. It had no case like this one, with such a species on this sort of substrate, so these values' errors may be larger. On the molecules by which we chose the PAW files, r²SCAN's shifts differed on average from those of all-electron PySCF, whose whole core relaxes, by 0.03 eV for F (3%; 8 molecules; 0.01 eV in the final-state part alone), 0.18 eV for Si (7%; 6 molecules; 0.11 eV in the final-state part alone), 0.05 eV for C (1%; 10 molecules; 0.03 eV in the final-state part alone) and 0.03 eV for O (2%; 8 molecules; 0.05 eV in the final-state part alone). In tests on a few insulators and semiconductors, a line moved by 0.03 eV on average and 0.16 at most with the holes twice as far apart, at the same coverage (21 holes, in PBEsol); by 0.03 eV on average and 0.10 at most with a thicker slab (9 holes, in PBEsol); by 0.01 eV on average and 0.08 at most with a finer k-mesh (15 holes, in PBEsol); by 0.03 eV on average and 0.13 at most with a cutoff of 600 eV and exact projectors (9 holes, in r²SCAN). Between our thin slabs of one compound, the distance of the substrate's own lines from each other varies by up to about 0.4 eV (0.7 in SrTiO₃). No shift of a surface species from a free molecule was checked against measurements, and such a one also has the error of the face's vacuum level. The lines are for this coverage, and include the field of the species in the other cells. In three PBEsol tests outside metals, a quarter of the coverage moved a line by 0.14 to 0.37 eV, or 14 to 27% of the species' change to the vacuum level. A line also depends on its structure: bonds 0.02 Å shorter moved one molecule's Hf 4f by 0.22 eV.", "substrate": {"about": "Its own lines are of a hole on one atom near the clean slab's middle, which is only 5 Å under its outermost atoms, moved by their initial-state shifts to the mean of that element's atoms there.", "binding_energy_eV": {"Si 2p3/2": {"r²SCAN": 108.09, "HSE06": 108.1, "PBEsol": 107.83}, "O 1s": {"r²SCAN": 537.34, "HSE06": 537.28, "PBEsol": 537.31}}, "standard_deviation_of_those_atoms'_levels_in_r²SCAN_eV": {"Si": 0.22, "O": 0.18}, "electronic_permittivity_in_the_slab's_middle_in_r²SCAN": 2.3, "change_of_the_vacuum_level_from_the_clean_face's_in_r²SCAN_eV": 0.33}, "lines": [{"line": "F 1s", "atom": "F1", "which_is": "F, bonded to Si of the surface", "atoms_like_it_with_itself": 1, "bond_lengths_ang": {"surface Si": [1.59]}, "height_over_the_clean_face's_outermost_heavy_atom_ang": -0.9, "binding_energy_eV": {"r²SCAN": 691.66, "HSE06": 691.59, "PBEsol": 691.6}, "shifts": [{"from": "free F2's F bonded to F", "eV": {"r²SCAN": -5.09, "HSE06": -5.14, "PBEsol": -5.25}, "initial-state_part_in_r²SCAN_eV": -3.41, "final-state_part_in_r²SCAN_eV": -1.68}], "in_r²SCAN": {"bader_charge_without_and_with_the_hole_e": [-0.85, -0.02], "species'_gain_of_bader_electrons_with_the_hole": 0.17, "correction_for_the_hole's_images_already_included_eV": 2.23}}, {"line": "F 1s", "atom": "F2", "which_is": "F, bonded to C of the surface", "atoms_like_it_with_itself": 1, "bond_lengths_ang": {"surface C": [1.39]}, "height_over_the_clean_face's_outermost_heavy_atom_ang": -1.6, "binding_energy_eV": {"r²SCAN": 691.02, "HSE06": 690.97, "PBEsol": 691.05}, "shifts": [{"from": "free F2's F bonded to F", "eV": {"r²SCAN": -5.73, "HSE06": -5.76, "PBEsol": -5.79}, "initial-state_part_in_r²SCAN_eV": -4.15, "final-state_part_in_r²SCAN_eV": -1.58}], "in_r²SCAN": {"bader_charge_without_and_with_the_hole_e": [-0.68, 0.07], "species'_gain_of_bader_electrons_with_the_hole": 0.25, "correction_for_the_hole's_images_already_included_eV": 2.17}}, {"line": "Si 2p3/2", "atom": "Si3", "which_is": "surface Si bonded to 2 O and C, and to F of the species", "atoms_like_it_with_itself": 1, "bond_lengths_ang": {"O": [1.62, 1.63], "C": [1.82], "species F": [1.59]}, "height_over_the_clean_face's_outermost_heavy_atom_ang": -1.9, "binding_energy_eV": {"r²SCAN": 107.72, "HSE06": 107.75, "PBEsol": 107.52}, "shifts": [{"from": "the substrate's own line", "eV": {"r²SCAN": -0.37, "HSE06": -0.35, "PBEsol": -0.31}, "initial-state_part_in_r²SCAN_eV": -0.49, "final-state_part_in_r²SCAN_eV": 0.12}], "in_r²SCAN": {"bader_charge_without_and_with_the_hole_e": [3.13, 3.05], "correction_for_the_hole's_images_already_included_eV": 2.17}}, {"line": "C 1s", "atom": "C4", "which_is": "surface C bonded to 3 H, and to F of the species", "atoms_like_it_with_itself": 1, "bond_lengths_ang": {"H": [1.09, 1.09, 1.09], "species F": [1.39]}, "height_over_the_clean_face's_outermost_heavy_atom_ang": -2.6, "binding_energy_eV": {"r²SCAN": 291.53, "HSE06": 291.54, "PBEsol": 291.38}, "in_r²SCAN": {"bader_charge_without_and_with_the_hole_e": [0.52, -0.46], "correction_for_the_hole's_images_already_included_eV": 2.12}}], "agreement_of_the_functionals": {"shifts_whose_sign_they_agree_on": 3, "shifts_whose_sign_they_disagree_on": 0, "their_mean_span": "0.09 eV, or 3% of the shifts' mean size"}, "clean_face's_top_atoms'_binding_energies_in_r²SCAN_eV": ["C bonded to 3 H and Si, 0.7 Å deep: 289.31", "Si bonded to 3 O and C, 1.6 Å deep: 107.43", "Si bonded to 2 O and 2 C, 1.8 Å deep: 106.66", "Si bonded to 4 O, 2.1 Å deep: 108.08"], "structure": {"about": "In Å, with z along the outward normal. The atoms with lines are numbered, and the rest of the species and the slab's nearest atoms follow.", "cell_ang": [[12.048, 0.0, 0.0], [-0.184, 12.041, 0.0], [0.0, 0.0, 22.0]], "atoms": ["F1 0.00 0.00 0.00", "F2 -2.84 -2.35 -0.73", "Si3 1.23 -0.23 -0.98", "C4 -2.72 -1.36 -1.71", "H -2.96 -1.80 -2.68", "H -3.42 -0.55 -1.47", "H -1.70 -0.99 -1.71", "O 0.65 -0.08 -2.48", "O 2.35 0.88 -0.58", "C 2.03 -1.86 -0.77", "H -0.39 -2.20 0.67", "H 3.00 -1.85 -1.27", "H 1.46 -2.61 -1.28", "H 2.17 -2.14 0.27", "Si 3.94 0.55 -0.54", "H -1.18 -3.60 1.36", "O -0.36 -3.38 -2.05", "H -0.38 2.95 -0.67", "Si 0.29 1.01 -3.61", "C -0.27 -3.26 0.86", "O 6.29 -1.50 -2.89", "O -3.27 0.93 -3.98", "O 4.32 0.09 -2.10", "Si -0.09 -4.27 -0.67", "O -1.21 -5.43 -0.63", "O 1.64 1.88 -3.86"]}, "run_times": ["the ground state of a slab in VASP, in PBEsol and then r²SCAN and then HSE06, with its answer to a field (115 atoms): 812 s on 16 vCPUs (AMD EPYC).", "a core hole of a slab in VASP, in PBEsol and then r²SCAN and then HSE06, 4 runs (115 atoms): 398 to 768 s each on 16 vCPUs (AMD EPYC, Intel Xeon)."]}